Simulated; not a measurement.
{"formula": "AuP10", "space_group": "P-1", "property": "refractive index and optical absorption", "method": {"name": "r²SCAN+rVV10 by independent particles, moved to HSE06's gap, without excitons, local fields, phonons or spin–orbit coupling", "program": "dft", "known_error": "In our tests on 54 crystals with direct gaps over 1.2 eV, it missed the refractive index measured below the gap by 3% on average, while Abbe numbers were about a quarter too high, and absorption near the edge was often only half the measured."}, "notes": ["Local fields would lower the index and the absorption most for light polarised perpendicular to its layers. In our tests on four layered semiconductors, that index less the one within the layers was 0.2 to 0.6 too high, so a large birefringence may be half the real one, and a small one many times too small or of the wrong sign. If p, d or f levels of Au form a band edge, spin–orbit coupling mixes them, which can brighten a weak or forbidden transition, though not one that parity forbids, and can shrink the spread between polarisations.", "The onsets share the error of HSE06's gap. In our tests on 150 semiconductors to which it gave 1 to 4 eV, HSE06 missed the measured gap by 0.3 eV on average, and was up to about 1 eV too narrow in ionic ones.", "Coordinates of k are in the reciprocal axes of the conventional cell."], "caution": "Some of these results are doubtful; see the notes after them.", "structure": {"cell": {"a": 7.367, "b": 11.62, "c": 11.958, "alpha": 67.71, "beta": 83.21, "gamma": 83.88}, "sites": [["Au", "2i", 0.2291, 0.1264, 0.464], ["Au", "2i", 0.2248, 0.8258, 0.7619], ["P", "2i", 0.0625, 0.3158, 0.9173], ["P", "2i", 0.0618, 0.5446, 0.6893], ["P", "2i", 0.0722, 0.826, 0.4589], ["P", "2i", 0.0794, 0.0985, 0.1936], ["P", "2i", 0.1699, 0.8941, 0.2609], ["P", "2i", 0.1791, 0.1242, 0.0029], ["P", "2i", 0.1741, 0.6268, 0.4992], ["P", "2i", 0.1892, 0.3532, 0.7316], ["P", "2i", 0.2276, 0.4325, 0.9754], ["P", "2i", 0.2387, 0.6039, 0.7945], ["P", "2i", 0.2538, 0.2062, 0.2442], ["P", "2i", 0.2525, 0.9002, 0.54], ["P", "2i", 0.4717, 0.9033, 0.2648], ["P", "2i", 0.4878, 0.4296, 0.2936], ["P", "2i", 0.4744, 0.635, 0.5117], ["P", "2i", 0.4813, 0.1442, 0.0066], ["P", "2i", 0.4955, 0.6538, 0.0604], ["P", "2i", 0.4956, 0.1631, 0.5364], ["P", "2i", 0.4983, 0.8901, 0.8001], ["P", "2i", 0.4938, 0.3712, 0.7486]], "relaxed_in": "r²SCAN+rVV10", "starting_structure": "a guess, made by putting other elements into another crystal's structure, and relaxing or resizing it with learned potentials"}, "values": {"refractive_index_at_long_wavelengths": 3.21, "electronic_permittivity": 10.3, "refractive_index_at_589_nm": 3.82, "refractive_index_at_589_nm_by_polarisation": {"at 14° from a": 3.33, "at 27° from b": 3.82, "at 41° from c": 4.27}, "birefringence_at_long_wavelengths": 0.433, "birefringence_at_589_nm": 0.941, "abbe_number": null, "onset_of_direct_absorption_at_1_per_μm_eV": 1.69, "onset_above_band_gap_eV": 0.16, "onset_of_direct_absorption_at_10_per_μm_eV": 2.35, "direct_absorption_at_589_nm_per_μm": 4.3, "efficiency_of_an_ideal_solar_cell_0.5_μm_thick_by_direct_absorption_percent": 25.4}, "ground_state": {"method": "r²SCAN+rVV10", "program": "dft", "energy_above_hull_meV_per_atom": 8, "magnetic_order": "none"}, "notes_on_the_results": {"notes": ["Every transition is moved up by 0.48 eV, which makes the least direct gap 1.59 eV, as in HSE06. The band gap in HSE06 is 1.52 eV, and without phonons nothing is absorbed between the two.", "The transition across r²SCAN+rVV10's least direct gap, at the zone-boundary point k = (0, 0, 0.5), is weak: its Kane energy 2|p|²/m is 0.03 eV, as a mean over polarisations. The first transition at that point whose mean Kane energy is 1 eV or more lies 1.17 eV higher.", "Some polarisation reaches 1 per μm at 1.66 eV, and at 2.21 eV all of them do, a spread of 0.55 eV. The first polarisation lies at 20° from b and the last at 12° from a, 76° apart.", "Up to 9 eV, the mean ε₂, smoothed by 0.1 eV, has a peak of 16 at 5.4 eV.", "Light of 589 nm lies above the direct gap, so the index there is the real part of a complex one, which we haven't tested and which can change fast with the wavelength. The mean index rises by 0.3273 from 656 to 486 nm, for an Abbe number of 8.6, which doesn't count, since the crystal absorbs at or near those wavelengths.", "Sunlight (AM1.5G) offers 28.2 mA/cm² above the band gap of 1.52 eV, of which a film 500 nm thick on a mirror, with no reflection at its front, absorbs 22.6 by direct transitions. With only the radiative loss of a perfect absorber with that gap, a film's efficiency would be 25.4%.", "The remaining notes are on the crystal's structure and ground state.", "At its size, the gap in r²SCAN+rVV10 is typically 20 to 40% too narrow, by our tests, and can be under half the real one."]}, "run_times": {"this_property": ["HSE06 single point with band energies (44 atoms, 8 k-points, bands at 9 k-points): 65 s on 32 vCPUs (AMD EPYC).", "r²SCAN+rVV10 single point with independent-particle optics (44 atoms, 24 k-points, 315 bands, k·p interpolation between the k-points): 78 s on 16 vCPUs (AMD EPYC).", "r²SCAN+rVV10 single point with independent-particle optics (44 atoms, 24 k-points, 1 k-point for the optics, 62 empty bands): 49 s on 16 vCPUs (AMD EPYC).", "Together these used 69 vCPU-minutes."]}}